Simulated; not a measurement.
{"formula": "GdNi", "space_group": "Cmcm", "property": "electric field gradients and quadrupole couplings", "method": {"name": "r²SCAN", "program": "our DFT code", "known_error": "In our tests on 74 crystals, none a known magnet or with a U, 83 quadrupole couplings lay typically 10% from the measured ones, but small ones can be far off, and in four salts with nearly degenerate d orbitals Fe's Mössbauer splittings were mostly 1.6 to 3 times too large."}, "notes": ["The gradients are for atoms at rest. Vzz is the tensor's principal value of largest size. A coupling is the size of eQVzz/h, for the isotope's tabulated quadrupole moment Q (Stone, IAEA, INDC(NDS)-0833, 2021).", "Spin–orbit coupling is left out, which can move the gradients at and beside Gd. In our tests it moved some heavy elements' by next to nothing, and Bi's in Bi₂Se₃ by over half.", "The gradient at Ni is less sure than the known error says. In our repeats of gradients over 0.3 × 10²¹ V/m² that passed our other checks, our DFT code's and VASP's sizes differed by over a quarter at 17 of 48 sites of Ni and 12 of 44 of Ir, against 4% of all others.", "The gradient at Gd is less sure than the known error says: in our tests on three metals, Gd's was 0.4 to 1.6 times the measured one.", "The gradients are those of the magnetic state, whose order, uneven filling of the orbitals or slight distortion can give a site a gradient or an asymmetry that the structure's symmetry forbids. Where it makes a site's atoms differ, the largest is given. An NQR line leaves out the hyperfine field of that order, which would split it.", "The remaining notes are on the crystal's structure and ground state.", "r²SCAN can choose the wrong magnetic order in a metal."], "caution": "Some of these results are doubtful; see the notes after them.", "structure": {"cell": {"a": 3.773, "b": 10.36, "c": 4.166}, "sites": [["Gd", "4c", 0, 0.1393, 0.25], ["Ni", "4c", 0, 0.4311, 0.25]], "relaxed_in": "r²SCAN", "starting_structure": "a measured one from the Crystallography Open Database"}, "values": {"sites": {"Gd": {"Vzz_1e21_V_per_m2": 3.08, "asymmetry": 0.76, "Vzz_axis": "along b (towards a neighbouring Ni)", "isotope": "155Gd", "quadrupole_coupling_size_MHz": 94.6, "highest_NQR_line_MHz": 51.7}, "Ni": {"Vzz_1e21_V_per_m2": 2.77, "asymmetry": 0.84, "isotope": "61Ni", "quadrupole_coupling_size_MHz": 10.9, "highest_NQR_line_MHz": 6.03}}}, "ground_state": {"method": "r²SCAN", "program": "our DFT code", "energy_above_hull_meV_per_atom": 0, "magnetic_order": "ferromagnetic"}, "notes_on_the_results": {"notes": ["At Ni, a coarser mesh of k-points may change the gradient by up to a quarter, or by 0.04 × 10²¹ V/m² where it is small.", "Where the asymmetry is near 1, Vzz's sign and axis say little."]}, "run_times": {"this_property": ["Our DFT code, r²SCAN single point with electric field gradients, 2 runs (4 atoms, spin-polarised): 64 s (4,860 k-points) and 2.8 min (12,342 k-points) on 16 vCPUs (AMD EPYC)."]}}